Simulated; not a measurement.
{"formula": "Li2SrTa2O7", "space_group": "I4/mmm", "property": "elastic stiffness", "method": {"name": "r²SCAN, from the stresses under strains of about 1% with the atoms relaxed, at 0 K", "program": "dft", "known_error": "In our tests of r²SCAN on semiconductors and insulators without moments, the bulk modulus was typically 6% from the measured one (167 crystals), and the shear modulus 4%, mostly too high (57)."}, "notes": ["The constants are the independent ones, in Voigt's notation, with x along a and y in the plane of a and b.", "The first three moduli are a polycrystal's, as Hill's means of Reuss's and Voigt's bounds, and they give the sound speeds and the Debye temperature. The hydrostatic bulk modulus is a single crystal's, in the limit of zero pressure. The minimum conductivity is Cahill's estimate of what vibrations alone would carry in the same solid fully disordered, at high temperature, and isn't the crystal's.", "An elastically stable crystal can still have unstable vibrations.", "The values leave out spin–orbit coupling.", "The remaining notes are on the crystal's structure and ground state.", "The gap in r²SCAN is typically 20 to 30% too narrow, by our tests."], "caution": "Some of these results are doubtful; see the notes after them.", "structure": {"cell": {"a": 3.948, "c": 18.17}, "sites": [["Li", "4d", 0, 0.5, 0.25], ["Sr", "2a", 0, 0, 0], ["Ta", "4e", 0, 0, 0.3846], ["O", "2b", 0, 0, 0.5], ["O", "4e", 0, 0, 0.2816], ["O", "8g", 0, 0.5, 0.1047]], "relaxed_in": "r²SCAN", "starting_structure": "a calculated one from the Materials Project"}, "values": {"bulk_modulus_GPa": 121, "shear_modulus_GPa": 86.3, "young_modulus_GPa": 209, "poisson_ratio": 0.21, "elastically_stable": true, "elastic_constants_GPa": {"C11": 371, "C12": 94.8, "C13": 67.0, "C33": 103, "C44": 86.0, "C66": 92.6}, "density_g_per_cm3": 6.75, "hydrostatic_bulk_modulus_GPa": 96.3, "bulk_modulus_bounds_GPa": [96.3, 145], "shear_modulus_bounds_GPa": [78.6, 94.0], "universal_anisotropy_index": 1.5, "bulk_over_shear_modulus": 1.4, "young_moduli_along_x_y_z_GPa": [320, 320, 83.3], "linear_compressibilities_along_x_y_z_per_TPa": [0.92, 0.92, 8.55], "longitudinal_sound_speed_km_per_s": 5.91, "transverse_sound_speed_km_per_s": 3.58, "mean_sound_speed_km_per_s": 3.95, "debye_temperature_K": 517, "minimum_lattice_thermal_conductivity_W_per_m_K": 1.4}, "ground_state": {"method": "r²SCAN", "program": "dft", "energy_above_hull_meV_per_atom": 0, "magnetic_order": "none"}, "notes_on_the_results": {"notes": ["The crystal is so anisotropic that its polycrystal's bulk modulus, and what follows from that, is only a rough guide."]}, "run_times": {"this_property": ["r²SCAN relaxation in a fixed cell for the elastic constants, 5 runs (12 atoms, 128 k-points): from 6 s (1 step) to 32 s (5 steps) on 4 vCPUs, summing to 1.9 min."]}}